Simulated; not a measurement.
{"formula": "Mg6AuAl2", "space_group": "P-62m", "property": "Mössbauer parameters", "of": {"nucleus": "197Au"}, "method": {"name": "r²SCAN", "program": "dft", "known_error": "Those of linear gold(I) were 11 to 38% too small, and those of square-planar gold(III) up to 1.9 mm/s off, most of all where the measured one is near zero."}, "notes": ["Spin–orbit coupling is left out, which can move the gradients at and beside Au. In our tests it moved some heavy elements' by next to nothing, and Bi's in Bi₂Se₃ by over half.", "The line was fitted to shifts from −1.47 to +2.45 mm/s, so one outside that range may be further off."], "structure": {"cell": {"a": 7.943, "c": 3.288}, "sites": [["Mg", "3f", 0.3748, 0, 0], ["Mg", "3g", 0.7249, 0, 0.5], ["Au", "1a", 0, 0, 0], ["Al", "2d", "1/3", "2/3", 0.5]], "relaxed_in": "r²SCAN", "starting_structure": "a calculated one from the Alexandria database"}, "values": {"sites": {"Au": {"isomer_shift_mm_per_s": null, "quadrupole_splitting_mm_per_s": 1.41, "Vzz_1e21_V_per_m2": 13.3, "asymmetry": 0, "Vzz_axis": "along c"}}}, "ground_state": {"method": "r²SCAN", "program": "dft", "energy_above_hull_meV_per_atom": 34, "magnetic_order": "none"}, "notes_on_the_results": {"notes": ["The parameters are for atoms at rest. Velocities are for the γ ray of 77.3 keV. The splitting has the sign of eQVzz, for the ground level's tabulated quadrupole moment Q of +547 mb (Stone, IAEA, INDC(NDS)-0833, 2021).", "At Au the isomer shift comes out as +5.17 mm/s.", "By Löwdin's projections in the DFT code, Au's d orbitals hold 9.82 electrons, and dxy + dx²−y² − (dxz + dyz)/2 − dz² is −0.02, with z along the axis of Vzz. These counts move charge from anions to cations, so they compare only between sites with like neighbours, and to about 0.03 electron. A positive imbalance makes Vzz more positive, but uneven p orbitals, which aren't counted, often outweigh it.", "The isomer shift is against a source in Pt, from the density at the nucleus by a straight line that is fitted to the measured shifts of 12 sites. It misses those by nearly a fifth of their range, so the shift isn't given as a value."]}, "run_times": {"this_property": ["r²SCAN single point with electric field gradients (9 atoms, 3,025 k-points): 2.7 min on 4 vCPUs (Intel Xeon).", "r²SCAN single point with electric field gradients on a coarser k-mesh as a check (9 atoms, 1,216 k-points): 35 s on 4 vCPUs (Intel Xeon).", "r²SCAN single point (9 atoms, 735 k-points): 25 s on 4 vCPUs (AMD EPYC).", "Together these used 15 vCPU-minutes."]}}